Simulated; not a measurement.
{"formula": "BaYAgS3", "space_group": "Cmcm", "property": "lattice thermal conductivity", "of": {"temperature_K": 600}, "method": {"name": "the phonons' Boltzmann equation with three-phonon, four-phonon and isotope scattering, and wave-like tunnelling between branches, on forces from r²SCAN", "program": "The DFT code, phono3py 4.13 and FourPhonon 1.3, with our own scripts for the force constants", "known_error": "In our test of r²SCAN near 300 K on 7 crystals with such strongly damped phonons, it was typically a factor of 1.4 from the measured value, and mostly too low."}, "notes": ["The crystal is taken as perfectly ordered, and any mixing of its elements on one kind of site, as in a solid solution, would usually lower the conductivity, and greatly if their masses differ widely.", "The conductivity is a mean over directions, for the perfect lattice as it is at 0 K, whether or not that survives to this temperature.", "The force constants were fitted to the forces in 118 randomly displaced supercells, with Born charges found by perturbation theory with r²SCAN.", "The strongest bonds set the cubic forces' share, which says little of a loosely held atom.", "The carriers' medians are weighted by the heat that each mode carries, and that of the free path needn't be the product of the other two. These medians follow whichever modes still carry the heat, so more scattering can raise them.", "The carriers' speed along a direction is only its part that way, and the figures that name no direction are of the mean.", "Branches are counted from the lowest at each wavevector.", "The phonons' mesh has 750 wavevectors, and a listed mode's share of the heat is that of all its equivalent wavevectors together. The modes nearest Γ also stand for the longer waves that the mesh misses, so their shares, and those of the lowest frequencies, depend on the mesh. The four-phonon rates are sampled at random, so the lifetime and share of a mode that is scattered mostly that way can be far off.", "Tunnelling between branches is in the conductivity, and is left out of the shares of the heat and of the medians.", "An element's sites are numbered in the order in which the structure lists them.", "Wavevectors q are in the reciprocal axes of the conventional cell.", "The remaining notes are on the crystal's structure and ground state.", "r²SCAN puts Cu's and Ag's filled d levels too high, so such a compound's gap is typically 0.6 to 1.1 eV too narrow, and can close."], "caution": "Some of these results are doubtful; see the notes after them.", "values": {"conductivity_W_per_m_K": 0.98, "conductivity_by_axis_W_per_m_K": {"a": 1.4, "b": 0.67, "c": 0.84}, "isotopically_pure_conductivity_W_per_m_K": 0.98, "conductivity_in_100_nm_grains_W_per_m_K": 0.83, "conductivity_by_axis_within_one_100_nm_grain_W_per_m_K": {"a": 1.2, "b": 0.53, "c": 0.77}, "frequency_below_which_heat_is_carried_in_100_nm_grains_cm-1": {"50%": 57, "90%": 143}, "percent_of_heat_by_the_lowest_three_branches_in_100_nm_grains": 47, "lattice_thermal_diffusivity_mm2_per_s": 0.58, "isochoric_heat_capacity_MJ_per_m3_K": 1.67, "heat_carriers": {"median_free_path_nm": 6.4, "median_speed_km_per_s": 2.2, "median_lifetime_ps": 3.6, "percent_of_heat_capacity_that_carries_half_the_heat": 1.3}, "heat_carriers_along_the_best_direction": {"median_speed_km_per_s": 2.0, "median_lifetime_ps": 2.5, "percent_of_heat_capacity_that_carries_half_the_heat": 1.2}, "heat_carriers_along_the_worst_direction": {"median_speed_km_per_s": 1.7, "median_lifetime_ps": 8.3, "percent_of_heat_capacity_that_carries_half_the_heat": 0.15}, "frequency_below_which_heat_is_carried_cm-1": {"50%": 45, "90%": 140}, "percent_of_heat_by_frequency_cm-1": {"0 to 20": 11, "20 to 40": 35, "40 to 60": 14, "60 to 80": 9, "80 to 100": 7, "100 to 120": 6, "120 to 140": 9, "140 to 160": 5, "160 to 180": 1, "over 180": 4}, "percent_of_heat_by_branch": {"1": 13, "2": 18, "3": 24, "4": 4, "5": 3, "6": 2, "7 to 36": 35}, "modes_that_carry_the_most_heat": [{"branch": 3, "at": "q = (1/15, 0, 0)", "equivalent_wavevectors": 2, "frequency_cm-1": 26, "speed_km_per_s": 4.6, "lifetime_ps": 33, "percent_of_heat": 5.7}, {"branch": 3, "at": "q = (0, 1/5, 0)", "equivalent_wavevectors": 2, "frequency_cm-1": 20, "speed_km_per_s": 4.1, "lifetime_ps": 38, "percent_of_heat": 4.5}, {"branch": 2, "at": "q = (1/15, 1/5, 0)", "equivalent_wavevectors": 4, "frequency_cm-1": 18, "speed_km_per_s": 2.3, "lifetime_ps": 44, "percent_of_heat": 3.3}, {"branch": 1, "at": "q = (1/15, 0, 0)", "equivalent_wavevectors": 2, "frequency_cm-1": 13, "speed_km_per_s": 2.4, "lifetime_ps": 38, "percent_of_heat": 1.8}, {"branch": 3, "at": "q = (1/15, 1/5, 1/5)", "equivalent_wavevectors": 8, "frequency_cm-1": 40, "speed_km_per_s": 3.5, "lifetime_ps": 4.7, "percent_of_heat": 1.6}, {"branch": 2, "at": "q = (0, 0, 1/5)", "equivalent_wavevectors": 2, "frequency_cm-1": 16, "speed_km_per_s": 2.4, "lifetime_ps": 27, "percent_of_heat": 1.6}, {"branch": 3, "at": "q = (0, 0, 1/5)", "equivalent_wavevectors": 2, "frequency_cm-1": 29, "speed_km_per_s": 4.0, "lifetime_ps": 9.1, "percent_of_heat": 1.5}, {"branch": 3, "at": "q = (1/15, 0, 1/5)", "equivalent_wavevectors": 4, "frequency_cm-1": 36, "speed_km_per_s": 3.7, "lifetime_ps": 6.8, "percent_of_heat": 1.5}], "heat_capacity_weighted_anharmonic_linewidth_percent_of_frequency": 6.3, "cubic_forces_at_classical_thermal_displacements_percent_of_harmonic": 29, "four_phonon_percent_of_heat_carrying_phonons_scattering": 21, "tunnelling_percent_of_conductivity": 17}, "structure": {"cell": {"a": 4.131, "b": 13.728, "c": 10.35}, "sites": [["Ag", "4c", 0, 0.4682, 0.25], ["Ba", "4c", 0, 0.7462, 0.25], ["Y", "4a", 0, 0, 0], ["S", "4c", 0, 0.076, 0.25], ["S", "8f", 0, 0.3666, 0.05]], "relaxed_in": "r²SCAN", "starting_structure": "a calculated one from the Alexandria database"}, "ground_state": {"method": "r²SCAN", "program": "dft", "energy_above_hull_meV_per_atom": 0, "magnetic_order": "none"}, "notes_on_the_results": {"notes": ["The conductivity would be 26% higher without four-phonon scattering, and unchanged in the relaxation-time approximation.", "Our own correction for the longest sound waves, which phono3py's mesh samples poorly, gives 10% of the conductivity.", "The grains' walls are taken to scatter every phonon. The conductivity in grains includes 0.17 W/(m K) of tunnelling, which was calculated again with the walls' scattering added to the modes' widths. The values by axis within one grain include tunnelling.", "Tunnelling isn't calculated again for the mean values without four-phonon scattering and with one isotope of each element, but is held at 0.17 W/(m K).", "By the fitted force constants, the lowest optical mode at Γ is 53 cm⁻¹, moving the atoms mostly along a, with 49% of its kinetic energy on Ag and 44% on Ba; and the lowest mode of the waves that double the cell, at q = (0, 0, 1/2), is 30 cm⁻¹, moving the atoms mostly along b, with 38% of its kinetic energy on Ba, 27% on Ag, 19% on S (13% on S2) and 15% on Y. Under 40 cm⁻¹ the fit can be off by tens of cm⁻¹, and can hide a weak instability. A mode can be low because its atoms are heavy, so these shares needn't show which atom is held most loosely.", "At 600 K its phonons are strongly damped. Heat then also shifts their frequencies, which is left out, and can change the value by a third or more.", "A separate calculation of its harmonic spectrum, by frozen waves, found no imaginary mode at its own wavevectors."]}, "run_times": {"this_property": ["Drawing of randomly displaced supercells: 2 s on 4 vCPUs (AMD EPYC).", "r²SCAN single point, 98 runs: from 6 s (48 atoms, 6 k-points) to 49 s (60 atoms, 24 k-points) on 16 vCPUs (AMD EPYC), summing to 25 min.", "r²SCAN single point, 24 runs: from 22 s to 30 s (both of those: 36 atoms, 2×2×2 k-mesh) on 4 vCPUs (AMD EPYC), summing to 11 min.", "r²SCAN DFPT permittivity and Born charges with their ground state (12 atoms, 81 k-points, further k-points of its own for the field's response): 25 s on 16 vCPUs (AMD EPYC).", "phono3py and FourPhonon, phonon Boltzmann transport with three-phonon scattering and randomly sampled four-phonon processes, after a fit of force constants to given forces (12 atoms, 750 three-phonon q-points): 4.1 min on 16 vCPUs (AMD EPYC).", "Together these used 8.7 vCPU-hours."]}}